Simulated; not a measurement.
{"formula": "AgZn2InTe4", "space_group": "I-42m", "property": "point defect", "of": {"defect": "Zn on Ag's site"}, "method": {"name": "HSE06 supercell at one k-point, with the atoms held where r²SCAN+rVV10 left them after a search in PBEsol, and corrected for its size", "program": "VASP 6.6.1, with our DFT code for the band gap and the permittivities, and pydefect 0.10.1 for the correction"}, "notes": ["Charges from +1 to −1 were calculated, in a supercell of 48 atoms whose images lie 11.7 Å apart. There, at one mean-value k-point, away from Γ, VASP relaxed eleven defect structures with PBEsol, and then, with r²SCAN+rVV10, the best at each charge that the defect held. A relaxation stops, often at its first step in the second functional, once it is predicted to gain under 4 meV more in the first or 8 meV in the second, and that gain is counted. One that runs out of steps may have up to 50 meV left. The size correction (after Kumagai and Oba) uses a static permittivity of 11.1 to 11.4 by axis.", "Only the nearest neighbours are listed, so longer bonds may be left out.", "A shallow level's depth isn't the hybrid's own, since the model takes its mass and permittivity from the study in r²SCAN.", "The remaining notes are on the crystal's structure and ground state.", "r²SCAN+rVV10 puts Cu's and Ag's filled d levels too high, so such a compound's gap is typically 0.6 to 1.1 eV too narrow, and can close.", "With spin–orbit coupling a gap in r²SCAN+rVV10 is usually too narrow, so it needn't be nearer the real one than the gap without."], "caution": "Some of these results are doubtful; see the notes after them.", "values": {"host_band_gap_eV": 1.53, "stable_charges": [1, 0], "transition_levels": [{"charges": "+1/0", "above_valence_band_eV": 1.52, "below_conduction_band_eV": 0.01, "kind": "shallow donor"}]}, "structure": {"cell": {"a": 6.259, "c": 12.526}, "sites": [["Ag", "2a", 0, 0, 0], ["Zn", "4d", 0, 0.5, 0.25], ["In", "2b", 0, 0, 0.5], ["Te", "8i", 0.2472, 0.2472, 0.1335]], "relaxed_in": "r²SCAN+rVV10", "starting_structure": "a calculated one from the Materials Project"}, "ground_state": {"method": "r²SCAN+rVV10", "program": "our DFT code", "energy_above_hull_meV_per_atom": 10, "magnetic_order": "none"}, "notes_on_the_results": {"notes": ["VASP then ran HSE06 on three of the defect's structures and on the perfect cell, with the atoms held. Those are the states that were stable in r²SCAN or might become so, and the hybrid hasn't tested any other charge. The valence-band top is the perfect cell's highest level, moved by r²SCAN's step from its k-point to the true top, and the gap of 1.5 eV is HSE06's by our DFT code. These values leave out spin–orbit coupling, which narrows the ground state's gap by 0.24 eV.", "As the Fermi level rises through the gap, the defect's charge goes from +1 to 0. (+1/0) is shallow: no deeper state of its electron was found, and a hydrogen-like model with a calculated band mass of 0.11 free-electron masses binds it by roughly 0.012 eV. No negative state was found to be stable in the gap (though the crossing (+1/−1) lies only 0.32 eV inside the conduction band).", "Counting from the valence-band top, the study from r²SCAN+rVV10's energies, in the same gap, has (+1/0) shallow, about 0.012 eV from the conduction-band bottom by a hydrogen-like model.", "At a charge of +1, it has 4 Te at 2.68 Å, where Ag had 4 Te at 2.75 Å.", "In HSE06 some of the charge is in a band at a charge of 0, so that state is left out.", "At a charge of −1 the extra electrons spread widely from each of the search's usual starting structures that settled in PBEsol, whose conduction band lies too low. So four distorted starting structures were relaxed again at a k-point where that band lies 0.25 eV higher. The lowest structure that kept those electrons localised was relaxed in r²SCAN+rVV10 at the usual k-point, and kept them there too.", "These further numbers aren't settled. A state at a charge of 0 isn't counted, since some of the charge is in a band. If it is counted, then by HSE06's own states, at +1, 0 and −1, (+1/0) lies 0.44 eV inside the conduction band. The energy of so spread an electron depends on the cell. At its one k-point, the perfect crystal's lowest empty level lies 0.80 eV above the conduction-band bottom, and the electron gains up to 0.09 eV by exchange with itself."], "on_the_method": {"known_error": "This sort of defect wasn't checked systematically, but donors' levels deeper than 0.1 eV were 0.3 eV from measured ones on average, and anion vacancies' 0.5 eV."}}, "run_times": {"this_property": ["Our DFT code, r²SCAN single point, 2 runs (8 atoms): 7 s (36 k-points) and 28 s (147 k-points) on 4 vCPUs.", "Our DFT code, r²SCAN single point with band energies, 2 runs (8 atoms, 36 k-points): 11 s (bands at 10 k-points) and 14 s (bands at 39 k-points) on 4 vCPUs (Intel Xeon 6975P-C).", "Our DFT code, HSE06 single point with band energies (8 atoms, 75 k-points, bands at 3 k-points): 88 s on 16 vCPUs (AMD EPYC).", "Our DFT code, r²SCAN single point with band energies (8 atoms, 75 k-points, bands at 4 k-points): 11 s on 4 vCPUs (AMD EPYC).", "Our DFT code, r²SCAN DFPT Γ-point phonons, permittivity and Born charges with their ground state (8 atoms, 5×5×5 k-mesh, 7×7×7 k-mesh for the density and further k-points of its own for the field's response): 1.7 min on 16 vCPUs (AMD EPYC).", "pydefect, finite-size charge corrections, 17 runs: 2 to 3 s each on 4 vCPUs, summing to 40 s.", "Its runs, timed or not, include those on the perfect crystal, and the semilocal search for the defect's structures."]}}